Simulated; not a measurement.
{"formula": "Sc4SbTe3", "space_group": "Cmmm", "property": "electric field gradients and quadrupole couplings", "method": {"name": "r²SCAN+rVV10", "program": "dft", "known_error": "In our tests on 74 crystals, 83 quadrupole couplings of various elements lay typically 10% from the measured ones, and within 25% four times in five, though small ones can be far off."}, "notes": ["The gradients are for atoms at rest. Vzz is the tensor's principal value of largest size. A coupling is the size of eQVzz/h, for the isotope's tabulated quadrupole moment Q (Stone, IAEA, INDC(NDS)-0833, 2021). A site's number counts its element's sites in the structure's order.", "Spin–orbit coupling is left out, which can move the gradients at and beside Sb and Te. In our tests it moved some heavy elements' by next to nothing, and Bi's in Bi₂Se₃ by over half."], "caution": "Some of these results are doubtful; see the notes after them.", "values": {"sites": {"Sc1": {"Vzz_1e21_V_per_m2": 0.89, "asymmetry": 0.17, "isotope": "45Sc", "quadrupole_coupling_size_MHz": 4.73, "highest_NQR_line_MHz": 1.01}, "Sc2": {"Vzz_1e21_V_per_m2": -0.87, "asymmetry": 0.02, "isotope": "45Sc", "quadrupole_coupling_size_MHz": 4.63, "highest_NQR_line_MHz": 0.992}, "Sb": {"Vzz_1e21_V_per_m2": 0.47, "asymmetry": 0.12, "Vzz_axis": "along a", "isotope": "121Sb", "quadrupole_coupling_size_MHz": 6.23, "highest_NQR_line_MHz": 1.86}, "Te1": {"Vzz_1e21_V_per_m2": 0.7, "asymmetry": 0.38}, "Te2": {"Vzz_1e21_V_per_m2": -0.42, "asymmetry": 0.78}}}, "structure": {"cell": {"a": 8.308, "b": 11.735, "c": 4.137}, "sites": [["Sc", "4g", 0.2606, 0, 0], ["Sc", "4j", 0, 0.2563, 0.5], ["Sb", "2c", 0.5, 0, 0.5], ["Te", "2d", 0, 0, 0.5], ["Te", "4e", 0.25, 0.25, 0]], "relaxed_in": "r²SCAN+rVV10", "starting_structure": "a calculated one from the Alexandria database"}, "ground_state": {"method": "r²SCAN+rVV10", "program": "dft", "energy_above_hull_meV_per_atom": 49, "magnetic_order": "none"}, "notes_on_the_results": {"notes": ["At Sb, a coarser mesh of k-points changes the gradient by 14%.", "By Löwdin's projections, Sb's p orbital along the axis of Vzz holds 1.38 electrons, and the two across it 1.37 each on average. These counts move charge from anions to cations, so they compare only between sites with like neighbours, and to about 0.03 electron. In our tests an imbalance of under 0.2 electron followed the gradient poorly.", "At Sc1, Sc2, Te1 and Te2, a coarser mesh of k-points may change the gradient by up to a quarter, or by 0.04 × 10²¹ V/m² where it is small."]}, "run_times": {"this_property": ["r²SCAN+rVV10 single point with electric field gradients, 2 runs (8 atoms): 17 s (960 k-points) and 25 s (2,000 k-points) on 16 vCPUs (AMD EPYC).", "r²SCAN+rVV10 single point (8 atoms, 432 k-points): 40 s on 4 vCPUs (AMD EPYC).", "Together these used 14 vCPU-minutes."]}}